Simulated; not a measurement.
{"title": "Co-reactant's ligand exchange, on α-cristobalite SiO₂(101) with 4.9 single silanols per nm²: first SiH(NMe₂)₃ binds at O–H and loses NMe₂ as HNMe₂; and in this step tBuOH replaces the grafted group's NMe₂ with OtBu, releasing HNMe₂", "sort": "co-reactant's ligand exchange", "process": "Steps of this sort occur in a co-reactant's half-cycle of atomic layer deposition. These molecules and this surface are one of many combinations that were calculated for comparison, and need not be a working process.", "equation": "O–SiH(NMe₂)₂* + tBuOH → O–SiH(NMe₂)(OtBu)* + HNMe₂", "notation": "A star marks what is bound to the surface. The atoms before a grafted atom count the surface's hydrogens that its ligands have taken, and it may be bonded to more. NMe₂ is dimethylamido.", "surface": "α-cristobalite SiO₂(101) with 4.9 single silanols per nm², carrying the product of O–H* + SiH(NMe₂)₃ → O–SiH(NMe₂)₂* + HNMe₂. Its Si atom is bonded to one O of the face's own", "molecules": ["SiH(NMe₂)₃, tris(dimethylamino)silane (3DMAS)", "tBuOH, tert-butanol", "HNMe₂, dimethylamine"], "series": [{"series": "on α-cristobalite SiO₂(101) with 4.9 single silanols per nm²: first SiH(NMe₂)₃ binds at O–H and loses NMe₂ as HNMe₂; and in this step HY replaces the grafted group's NMe₂ with Y, releasing HNMe₂", "what_changes": "the molecule HY", "here": "tBuOH"}], "method": {"slab": "The slab was cut from the bulk crystal, with two sheets of tetrahedra. Its lowest layers are held at the bulk's places, and their cut bonds are capped with H. Its top was annealed with the learned potential PET-MAD-S 1.6, and r²SCAN+rVV10 then chose among several forms. The cell has r²SCAN+rVV10's own lattice constants. For this record DFT relaxed all but the 40 held atoms of the slab's 131 (Si₃₃C₄H₂₈N₂O₆₄), in a periodic cell of 12.86 by 12.86 Å at 99° (1.63 nm²) that is 27.5 Å high. Any DFT that went into making the slab beforehand, as for its lattice constants, was done in our DFT code, another plane-wave PAW code.", "dft": "Plane-wave PAW DFT in VASP 6.6.1, with a cutoff of 500 eV, the Γ point alone, Gaussian smearing of 0.01 eV and a dipole correction. Each gas is one molecule in a box, at the same cutoff. The PAW datasets are VASP's C_GW_new, H_GW, N_GW_new, O_GW_new and Si, whose projectors are applied in real space on slabs. Structures were converged on r²SCAN+rVV10's own forces, to 0.03 eV/Å unless a doubt says otherwise, by our optimiser, in which a learned potential only chooses the next point. Each energy is then a single point from a fresh start, with its total moment held at a whole number. Where a closed shell on a slab had orbitals that polarise easily, or a narrow gap, a start with opposed moments was tried too, and a triplet if that won, if the gap was narrow or, in r²SCAN+rVV10, if one atom had filled and empty levels close together. A molecule with a small gap was tried at other total moments. Other methods began from r²SCAN+rVV10's moments, and on a slab kept an open shell's total. The lowest state is given, and that search can miss a lower one. The values in HSE06-D3(BJ), rev-vdW-DF2 and RPBE are such single points on r²SCAN+rVV10's structures, and not those methods' own minima or saddles. RPBE has no dispersion term, so can put a state that dispersion binds, as it does a large adsorbed molecule, far too high. Short launches in RPBE start each run, seed its spins, and print the charges of r²SCAN+rVV10's orbitals, which they then hold still. Their energies and forces, of which VASP can warn, aren't used.", "search": "Paths were searched with the potential PET-MAD (PET-MAD-S 1.6, learned from r²SCAN without spin), with D3(BJ) added. From 6 choices of reacting atoms it relaxed 218 poses with the bonds half made, tried to climb from 32 of them to saddles, and drove the bonds from 20 other starts, and found 40 paths, repeats included. The choices were of these sorts: at the grafted Si, with the molecule's hydrogen going straight to the NMe₂; at the grafted Si, with the molecule's proton passed on by an OH bonded to one Si. A second learned potential made 157 further searches for saddles and relaxed 200 poses of the adsorbed gas. The path that is given began as the second potential's proposal. 6 of the lowest paths were then tried in DFT. The record gives one that runs downhill from the gas if there is one, and otherwise the lowest, preferring those without side reactions. Each saddle has a negative curvature in DFT, and was followed down on both sides. A lower path, or another reaction altogether, may exist. Any barrier between the gas and the path's start wasn't searched for in DFT.", "clusters": "A value “on a cluster” is the slab's in HSE06-D3(BJ), plus the named method's less HSE06-D3(BJ)'s on C6H24N2O3Si2, which is cut from each structure around the reacting atoms, with H on its 6 cut bonds. A gas is its own cluster. Those runs are PySCF's, all-electron and scalar-relativistic (X2C), with density fitting and no counterpoise correction. The functionals are in x2c-TZVPPall with added diffuse functions, and the VV10 and rVV10 terms are evaluated on densities that were converged without them. Whatever the cluster leaves out, such as most of a molecule's binding by dispersion, stays the hybrid's. As a test of the cut, the change from r²SCAN+rVV10 to HSE06-D3(BJ) in the barrier differs by 0.02 eV between cluster and slab, or 2% of that value. In six other cases, ωB97M-V's values on a cluster lay a mean 0.07 eV (6%) from its values on the whole slab in our DFT code, mostly binding more, and 0.19 eV (25%) for one adsorption.", "zero_point_terms": "They are harmonic, from the vibrations of 19 atoms at and around the reacting bonds, with all the others held. Each is for r²SCAN+rVV10's own states, and needn't suit a method whose value is between others. None is given for a value whose free molecule isn't wholly among those atoms. DFT's are from central differences of 0.03 Å, which soften the turning of an X–H, so that a free H₂'s or HF's reads up to about 200i cm⁻¹. "}, "known_errors": ["This sort of step missed our check against measurements. Against 4 measured apparent activation energies, of silanes with silica's OH and of water with Al–CH₃, with zero-point terms added, r²SCAN+rVV10 was off by 0.27 eV on average (31% of their mean size), and too low in 2. On the same structures the error was 0.26 eV (30%) in HSE06-D3(BJ), 0.28 eV (33%) in rev-vdW-DF2, 0.48 eV (56%) in RPBE. Of 5 differences over 0.3 eV between those cases, r²SCAN+rVV10 had the right sign in 3, and was off by 0.45 eV (55%) on average. One reference was measured in supercritical CO₂, and one is our slope through two measured rates. No barrier of a metal precursor, or on a nitride, was checked. As a rough test of energies, one molecule's ligand exchanges in r²SCAN+rVV10 released this share of a whole cycle's measured heat, which includes the film's condensation: 72% for Al₂O₃. These checks, and any counts of repeated searches, are from calculations in our DFT code, another code. On our DFT code's structures for 81 cases, VASP's barriers and energies differed from that code's by a mean 0.016 eV in r²SCAN+rVV10 (1.4% of their mean size), by 0.009 eV or less in HSE06-D3(BJ) and RPBE (under 1%), and by 0.031 eV in rev-vdW-DF2 (3%). In the 38 quickest of 64 cases that were repeated whole, r²SCAN+rVV10's values differed by a median 0.013 eV (1%). But three of those searches ended with another path or site, and had values up to fourfold, or 1.5 eV, apart.", "In 97 random steps of this kind, searched with one potential, a second search with twice the tries found a path more than 0.1 eV lower, or one with no barrier, in 16, where barriers averaged 0.9 eV. Three slower ones hadn't ended, and neither search can find a mechanism that wasn't among its routes.", "In our DFT code, a finer k-mesh moved barriers and reaction energies by under 0.01 eV on average (under 1%), and by 0.17 eV at most.", "Energies are electronic ones, extrapolated to no smearing, with no zero-point, thermal or entropy terms and no spin–orbit coupling. They hold for this slab and coverage, and the slab's size wasn't varied for this case."], "doubts": ["Some of these results are doubtful; see the notes after them."], "reacting_bonds": {"site_and_mechanism": "at the grafted Si, with the molecule's proton passed on by an OH bonded to one Si", "bonds_to_form": ["Si112–O136", "H146–O105", "H109–N115"], "bonds_to_break": ["O136–H146", "O105–H109"], "bonds_free_to_break_or_stay": ["Si112–N115"]}, "outcome": "Two saddles were found on the path.", "values": [{"quantity": "barrier", "definition": "The energy of saddle 2 less that of the adsorbed complex. It's the path's largest rise from a minimum to a later saddle. The path itself starts 0.83 eV above the latter, and no barrier between those two was calculated.", "eV": {"r²SCAN+rVV10": 1.2, "HSE06-D3(BJ)": 1.36, "rev-vdW-DF2": 1.11, "RPBE": 1.41, "ωB97M-V on a cluster": 1.29}, "agreement": "The slab's 3 methods with dispersion span 0.25 eV, or 21% of r²SCAN+rVV10's value.", "zero_point_term_to_add_eV": {"r²SCAN+rVV10": 0.05}}, {"quantity": "saddle's energy from the gas", "definition": "The energy of saddle 2 less that of the reactants apart. It's negative where the saddle lies below the gas's level.", "eV": {"r²SCAN+rVV10": 0.31, "HSE06-D3(BJ)": 0.48, "rev-vdW-DF2": 0.28, "RPBE": 1.45, "ωB97M-V on a cluster": 0.41}, "agreement": "The slab's 3 methods with dispersion agree on the sign, and span 0.20 eV, or 65% of r²SCAN+rVV10's value. RPBE, without dispersion, has the same sign as r²SCAN+rVV10."}, {"quantity": "reverse barrier", "definition": "The energy of saddle 2 less that of the path's end. It's the largest such rise on the way back from the path's end.", "eV": {"r²SCAN+rVV10": 1.16, "HSE06-D3(BJ)": 1.28, "rev-vdW-DF2": 1.02, "RPBE": 1.54, "ωB97M-V on a cluster": 1.24}, "agreement": "The slab's 3 methods with dispersion span 0.26 eV, or 22% of r²SCAN+rVV10's value.", "zero_point_term_to_add_eV": {"r²SCAN+rVV10": 0.07}}, {"quantity": "largest rise", "definition": "Each method's own largest rise from one state to a later one, between the reactants and the products, among the states that it calculated. In r²SCAN+rVV10 it's from the adsorbed complex to saddle 2.", "eV": {"r²SCAN+rVV10": 1.2, "HSE06-D3(BJ)": 1.36, "rev-vdW-DF2": 1.11, "RPBE": 1.45, "ωB97M-V on a cluster": 1.29}, "agreement": "The slab's 3 methods with dispersion span 0.25 eV, or 21% of r²SCAN+rVV10's value.", "zero_point_term_to_add_eV": {"r²SCAN+rVV10": 0.05}}, {"quantity": "adsorption energy", "definition": "The energy of the adsorbed complex less that of the reactants apart. It's negative where the gas binds, before it reacts. Only places near the reacting sites were searched.", "eV": {"r²SCAN+rVV10": -0.89, "HSE06-D3(BJ)": -0.88, "rev-vdW-DF2": -0.82, "RPBE": 0.04, "ωB97M-V on a cluster": -0.88}, "agreement": "The slab's 3 methods with dispersion agree on the sign, and span 0.07 eV, or 8% of r²SCAN+rVV10's value. RPBE, without dispersion, has the opposite sign to r²SCAN+rVV10."}, {"quantity": "reaction energy", "definition": "The energy of the products apart less that of the reactants apart. It's negative where the step releases energy. The surface after was relaxed from this path's end, and may not be in its lowest form.", "eV": {"r²SCAN+rVV10": -0.44, "HSE06-D3(BJ)": -0.41, "rev-vdW-DF2": -0.37, "RPBE": -0.35, "ωB97M-V on a cluster": -0.43}, "agreement": "The slab's 3 methods with dispersion agree on the sign, and span 0.07 eV, or 16% of r²SCAN+rVV10's value. RPBE, without dispersion, has the same sign as r²SCAN+rVV10."}, {"quantity": "reaction energy to the lowest product found", "definition": "The same equation's energy, to the lowest product of a separate search over sites and conformers, which a learned potential proposed and DFT relaxed. No path to that product was calculated. This case's series take this value. Its route or site, before it relaxed: at the grafted Si, with the molecule's hydrogen going straight to the NMe₂. In it Si112 is bonded to H113, O104, O136 and N115; O136 is bonded to C133 and Si112.", "eV": {"r²SCAN+rVV10": -0.63, "HSE06-D3(BJ)": -0.62, "rev-vdW-DF2": -0.56, "RPBE": -0.41}, "agreement": "The slab's 3 methods with dispersion agree on the sign, and span 0.07 eV, or 11% of r²SCAN+rVV10's value. RPBE, without dispersion, has the same sign as r²SCAN+rVV10."}, {"quantity": "reaction energy before anything leaves", "definition": "The energy of the path's end less that of the reactants apart.", "eV": {"r²SCAN+rVV10": -0.85, "HSE06-D3(BJ)": -0.8, "rev-vdW-DF2": -0.73, "RPBE": -0.09, "ωB97M-V on a cluster": -0.82}, "agreement": "The slab's 3 methods with dispersion agree on the sign, and span 0.12 eV, or 14% of r²SCAN+rVV10's value. RPBE, without dispersion, has the same sign as r²SCAN+rVV10."}, {"quantity": "desorption energy of what leaves", "definition": "The energy of the products apart less that of the path's end. It includes the surface's relaxation afterwards, and no barrier to it was searched for.", "eV": {"r²SCAN+rVV10": 0.41, "HSE06-D3(BJ)": 0.39, "rev-vdW-DF2": 0.36, "RPBE": -0.26, "ωB97M-V on a cluster": 0.39}, "agreement": "The slab's 3 methods with dispersion agree on the sign, and span 0.05 eV, or 12% of r²SCAN+rVV10's value. RPBE, without dispersion, has the opposite sign to r²SCAN+rVV10.", "zero_point_term_to_add_eV": {"r²SCAN+rVV10": -0.01}}], "rate_constants": {"about": "log₁₀ of rates in s⁻¹ over one saddle at one site, by harmonic transition-state theory. Each takes its method's energies, and r²SCAN+rVV10's quantum vibrations of the atoms that the zero-point terms cover, with those under 50 cm⁻¹ raised to that. The spread is that of the methods with dispersion. It isn't the whole error, since tunnelling, other paths, anharmonic motion and the other atoms' entropy are left out. None is given where a barrier is too low for the theory, or from a molecule that the method binds by under 3kT. They haven't been checked against measurements, and aren't rates of growth or etching.", "tables": [{"of": "From the adsorbed complex over saddle 2. The molecule can desorb instead, so this doesn't rank gases by how readily they react.", "rates": [{"celsius": 100, "log10_per_second": {"r²SCAN+rVV10": -4.9, "HSE06-D3(BJ)": -7.0, "rev-vdW-DF2": -3.6, "RPBE": null, "ωB97M-V on a cluster": -6.2}, "spread_in_decades": 3.4}, {"celsius": 200, "log10_per_second": {"r²SCAN+rVV10": -1.4, "HSE06-D3(BJ)": -3.1, "rev-vdW-DF2": -0.4, "RPBE": null, "ωB97M-V on a cluster": -2.4}, "spread_in_decades": 2.7}, {"celsius": 300, "log10_per_second": {"r²SCAN+rVV10": 0.9, "HSE06-D3(BJ)": -0.5, "rev-vdW-DF2": 1.7, "RPBE": null, "ωB97M-V on a cluster": 0.0}, "spread_in_decades": 2.2}, {"celsius": 400, "log10_per_second": {"r²SCAN+rVV10": 2.4, "HSE06-D3(BJ)": 1.3, "rev-vdW-DF2": 3.1, "RPBE": null, "ωB97M-V on a cluster": 1.7}, "spread_in_decades": 1.8}]}, {"of": "Backwards from the path's end over saddle 2. The molecule can desorb instead, so this doesn't rank gases by how readily they react.", "rates": [{"celsius": 100, "log10_per_second": {"r²SCAN+rVV10": -6.2, "HSE06-D3(BJ)": -7.8, "rev-vdW-DF2": -4.3, "RPBE": null, "ωB97M-V on a cluster": -7.3}, "spread_in_decades": 3.5}, {"celsius": 200, "log10_per_second": {"r²SCAN+rVV10": -2.9, "HSE06-D3(BJ)": -4.1, "rev-vdW-DF2": -1.3, "RPBE": null, "ωB97M-V on a cluster": -3.7}, "spread_in_decades": 2.8}, {"celsius": 300, "log10_per_second": {"r²SCAN+rVV10": -0.7, "HSE06-D3(BJ)": -1.7, "rev-vdW-DF2": 0.6, "RPBE": null, "ωB97M-V on a cluster": -1.4}, "spread_in_decades": 2.3}, {"celsius": 400, "log10_per_second": {"r²SCAN+rVV10": 0.8, "HSE06-D3(BJ)": 0.0, "rev-vdW-DF2": 1.9, "RPBE": null, "ωB97M-V on a cluster": 0.3}, "spread_in_decades": 1.9}]}]}, "notes": ["Where two minima follow each other on the path, the saddle between them wasn't located. They can differ in conformation or in bonding.", "HSE06-D3(BJ)'s exact exchange is on VASP's coarser grid (PRECFOCK = Fast). "], "states": {"about": "All of these are r²SCAN+rVV10's, unless a key names another method. An atom's number is its place in the cell, and a bonded neighbour is any atom within about 1.3 times the sum of the covalent radii, which at a saddle can be a mere contact. Energies count from the surface before the step, with any arriving gas far away. An imaginary wavenumber is from DFT's curvature along a direction that the optimiser's model gave, so its size is roughly a lower limit. Stiff vibrations are the harmonic ones above 1300 cm⁻¹, of the atoms around the reacting bonds alone. A slab's gap and edges are those of the whole thin slab at its k-points, surface states and underside included, so they aren't the material's own. Where a molecule has no bound empty level, its LUMO is a state of its box. The dipole is the whole cell's, and is positive where its positive end is on top. Bader's charges are from VASP's smooth valence density, in basins that critic2 found, and in tests lay up to 0.23 e from those of our DFT code (about 6% of Si's, and 10% of H's). ", "in_order": [{"state": "the surface before the step", "is": "a minimum", "lengths_Å": {"H109–N115": 3.47, "O105–H109": 0.98, "Si112–N115": 1.76}, "bonded_neighbours_Å": {"O105": "H109 0.98, Si82 1.63", "H109": "O105 0.98", "N115": "C116 1.47, C114 1.47, Si112 1.76"}, "bader_charges_e": {"O105": -1.5, "H109": 0.7, "Si112": 3.01, "N115": -1.5}, "gap_eV": {"r²SCAN+rVV10": 4.43, "HSE06-D3(BJ)": 5.27}, "band_edges_from_the_vacuum_eV": {"r²SCAN+rVV10": {"highest_filled": -5.45, "lowest_empty": -1.02}, "HSE06-D3(BJ)": {"highest_filled": -6.13, "lowest_empty": -0.86}}, "dipole_e_Å": 0.43}, {"state": "the arriving gas", "is": "a molecule of C₄H₁₀O", "lengths_Å": {"O136–H146": 0.96}, "stiff_vibrations_per_cm": [1325, 3769], "bonded_neighbours_Å": {"O136": "H146 0.96, C133 1.44", "H146": "O136 0.96"}, "bader_charges_e": {"O136": -1.18, "H146": 0.61}, "homo_lumo_gap_eV": {"r²SCAN+rVV10": 6.19, "HSE06-D3(BJ)": 6.8}}, {"state": "the adsorbed complex", "is": "a minimum off the path, the lowest that was found with the gas whole, which may lie at another site", "energy_eV": -0.89, "lengths_Å": {"O136–H146": 0.98, "O136–H103": 1.68, "H146–O98": 1.95}, "bonded_neighbours_Å": {"O98": "H101 1.01, Si74 1.62", "H103": "O100 0.99", "O136": "H146 0.98, C133 1.47", "H146": "O136 0.98"}, "bader_charges_e": {"O98": -1.51, "H103": 0.67, "O136": -1.22, "H146": 0.67, "sum over the atoms from the gas": 0.03}, "gap_eV": {"r²SCAN+rVV10": 4.41, "HSE06-D3(BJ)": 5.21}, "dipole_e_Å": 0.48}, {"state": "the path's start", "is": "a minimum", "energy_eV": -0.06, "lengths_Å": {"Si112–O136": 5.61, "H146–O105": 4.92, "H109–N115": 1.79, "O136–H146": 0.97, "O105–H109": 1.01, "Si112–N115": 1.77}}, {"state": "saddle 1", "is": "a saddle", "energy_eV": 0.07, "lengths_Å": {"Si112–O136": 5.5, "H146–O105": 5.03, "H109–N115": 1.24, "O136–H146": 0.97, "O105–H109": 1.28, "Si112–N115": 1.83}, "angles_deg": {"H146–O136–Si112": 134, "N115–Si112–O136": 54, "O136–H146–O105": 65, "H109–O105–H146": 84, "O105–H109–N115": 162, "Si112–N115–H109": 125}, "imaginary_wavenumber_per_cm": 620, "bonded_neighbours_Å": {"O105": "Si82 1.59", "H109": "N115 1.24", "N115": "H109 1.24, C116 1.49, C114 1.49, Si112 1.83", "O136": "H146 0.97, C133 1.44", "H146": "O136 0.97"}, "bader_charges_e": {"O105": -1.51, "H109": 0.58, "Si112": 3.0, "N115": -1.43, "O136": -1.21, "H146": 0.64}, "gap_eV": {"r²SCAN+rVV10": 4.66, "HSE06-D3(BJ)": 5.45}, "dipole_e_Å": 0.62}, {"state": "intermediate 1", "is": "a minimum", "energy_eV": 0.04, "lengths_Å": {"Si112–O136": 5.48, "H146–O105": 5.04, "H109–N115": 1.09, "O136–H146": 0.97, "O105–H109": 1.57, "Si112–N115": 1.85}}, {"state": "intermediate 2", "is": "a minimum", "energy_eV": -0.39, "lengths_Å": {"Si112–O136": 4.4, "H146–O105": 1.69, "H109–N115": 1.05, "O136–H146": 0.99, "O105–H109": 3.26, "Si112–N115": 1.85}}, {"state": "saddle 2", "is": "a saddle", "energy_eV": 0.31, "lengths_Å": {"Si112–O136": 2.27, "H146–O105": 1.58, "H109–N115": 1.03, "O136–H146": 1.03, "O105–H109": 3.32, "Si112–N115": 1.95}, "angles_deg": {"H146–O136–Si112": 124, "N115–Si112–O136": 77, "O136–H146–O105": 168, "H109–O105–H146": 45, "O105–H109–N115": 142, "Si112–N115–H109": 109}, "bonded_neighbours_Å": {"O105": "Si82 1.59", "H109": "N115 1.03", "N115": "H109 1.03, C116 1.47, C114 1.49, Si112 1.95", "O136": "H146 1.03, C133 1.48, Si112 2.27", "H146": "O136 1.03"}, "bader_charges_e": {"O105": -1.54, "H109": 0.52, "Si112": 2.97, "N115": -1.36, "O136": -1.25, "H146": 0.67}, "gap_eV": {"r²SCAN+rVV10": 4.58, "HSE06-D3(BJ)": 5.22}, "dipole_e_Å": 0.91}, {"state": "the path's end", "is": "a minimum", "energy_eV": -0.85, "lengths_Å": {"Si112–O136": 1.66, "H146–O105": 0.97, "H109–N115": 1.01, "O136–H146": 2.42, "O105–H109": 5.69, "Si112–N115": 4.77}, "bonded_neighbours_Å": {"O105": "H146 0.97, Si82 1.63", "H109": "N115 1.01", "N115": "H109 1.01, C114 1.45, C116 1.45", "O136": "C133 1.49, Si112 1.66", "H146": "O105 0.97"}, "bader_charges_e": {"O105": -1.46, "H109": 0.43, "Si112": 3.03, "N115": -1.18, "O136": -1.38, "H146": 0.65}, "gap_eV": {"r²SCAN+rVV10": 3.83, "HSE06-D3(BJ)": 4.75}, "dipole_e_Å": 0.31}, {"state": "the surface after the step", "is": "a minimum", "lengths_Å": {"Si112–O136": 1.65, "H146–O105": 0.97, "O136–H146": 3.14}, "stiff_vibrations_per_cm": [2271, 3652], "bonded_neighbours_Å": {"O105": "H146 0.97, Si82 1.63", "O136": "C133 1.47, Si112 1.65", "H146": "O105 0.97"}, "bader_charges_e": {"O105": -1.5, "Si112": 3.04, "O136": -1.39, "H146": 0.7}, "gap_eV": {"r²SCAN+rVV10": 4.36, "HSE06-D3(BJ)": 5.19}, "band_edges_from_the_vacuum_eV": {"r²SCAN+rVV10": {"highest_filled": -5.41, "lowest_empty": -1.06}, "HSE06-D3(BJ)": {"highest_filled": -6.11, "lowest_empty": -0.93}}, "dipole_e_Å": 0.4}, {"state": "the leaving gas", "is": "a molecule of C₂H₇N", "lengths_Å": {"H109–N115": 1.01}, "bonded_neighbours_Å": {"H109": "N115 1.01", "N115": "H109 1.01, C114 1.45, C116 1.45"}, "bader_charges_e": {"H109": 0.4, "N115": -1.14}, "homo_lumo_gap_eV": {"r²SCAN+rVV10": 5.13, "HSE06-D3(BJ)": 5.61}}]}, "structures": {"about": "Positions in Å of the reacting groups and the atoms that hold them, with the vacuum along +z. The slab is periodic in its plane, so two bonded atoms may be printed a cell apart. The minima and saddles are r²SCAN+rVV10's."}, "notes_on_the_results": {"doubts": ["The path's start lies 0.83 eV above the adsorbed complex. No path up to it was converged, so a higher saddle may lie there. Or a much easier way may start from that complex."]}, "run_times": ["search for the lowest product with the learned potential PET-MAD and D3(BJ), 2 runs (141 to 146 atoms): 683 to 885 s each on 16 vCPUs (AMD EPYC).", "first guesses at the step's saddles with the learned potential PET-MAD and D3(BJ), 2 runs (141 to 146 atoms): 659 to 1,017 s each on 16 vCPUs (AMD EPYC).", "relaxations with a learned potential, and not DFT, 3 runs (131 to 146 atoms): 20 to 60 s each on one shared H100.", "checks of the proposed structures with the learned potential PET-MAD and D3(BJ), 3 runs (141 to 146 atoms): 69 to 273 s each on 8 vCPUs (AMD EPYC, Intel Xeon).", "search for the step's paths with the learned potential PET-MAD and D3(BJ) (146 atoms): 7,936 s on 16 vCPUs (AMD EPYC).", "searches for saddles and their ends with a learned potential, and not DFT, 3 runs (146 atoms): 13 to 311 s each on one shared H100.", "single points of a molecule or a capped cluster in HSE06-D3(BJ), ωB97M-V, r²SCAN+rVV10, in a triple-zeta basis, in PySCF, 4 runs (10 to 27 atoms): 28 to 243 s each on 8 vCPUs (AMD EPYC).", "single points of a molecule or a capped cluster in HSE06-D3(BJ), ωB97M-V, r²SCAN+rVV10, in a triple-zeta basis, in PySCF, 4 runs (37 atoms): 262 to 299 s each on 16 vCPUs (AMD EPYC)."]}